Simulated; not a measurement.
{"material": "amorphous SiO₂/largely crystalline HfO₂ with an oxide layer of 75% Yb and 25% Be", "family": "dipole layers between amorphous silica and largely crystalline hafnia", "design": {"dopant": "Be", "codopant": "Yb", "share": 75}, "added_cations_1e14_per_cm2": {"Be": 1.81, "Yb": 5.44}, "method": "Learned potentials made this structure. NEP89 quenched the two films, and PET-MAD relaxed them, and then, with every mass set to 25 u, melted the middle of the stack at 5000 K, held it at 3200 K for 4.5 ps, cooled it to 1400 K in 9 ps and then to 100 K, and relaxed it. r²SCAN in VASP at 420 eV (PAW, Γ point, dipole correction) then relaxed it for up to 12 steps, towards 0.12 eV/Å. Atoms tagged 0 stayed where the potentials put them, and those tagged 2 moved as one body. A threshold shift is the vacuum step of a blank, which is the same stack with a layer of HfO₂, less this stack's. The learned potential is poor for open 4f shells, so it melted Lu in place of Yb, and only the DFT relaxation tells the two apart. There Yb is trivalent, with its 4f electrons held in the core, so their levels are left out of the gap. Our DFT code has no PAW file of Eu, Gd or Yb with 4f in the core, so VASP calculated these cells. The undoped ones are our DFT code's.", "check_against_measurements": "This method missed its check: for six elements, differences between mean shifts were 0.32 V off, where 0.25 was allowed and predicting no change gives 0.44. That supports a large change's direction, and not its size. The other quantities are unchecked. No measured shift was compared for Be. No measured shift was compared for Yb.", "limits": "There is no silicon channel, gate metal or fixed charge, and the layer was put at the interface by hand. The potentials have no explicit long-range electrostatics. PET-MAD's energies favour large dipoles more than r²SCAN's do, so it probably exaggerates differences between layers. The slab's free faces can set its gap. The melt's height is fixed by an assumed volume for each oxide, which the added thickness mostly repeats.", "note": "This is one small glass. Its step scatters from glass to glass by 0.6 to 1.2 V, depending on the layer, so only the mean of many is a prediction. A state's shares are of its weight inside VASP's PAW spheres, and another division would give other shares.", "zero_of_the_shifts": "The blank only adds HfO₂ to HfO₂, which should shift nothing, yet its vacuum step lies 0.26 ± 0.05 V from that of the stack with no layer, for an unknown cause. So the zero of these shifts is unsure by about that much, and those from the blank were mostly more negative than the measured ones.", "threshold_shift_of_all_cells_V": {"mean": -0.31, "standard_error": 0.082, "cells": 125, "mean_from_the_stack_with_no_layer": -0.051}, "r2SCAN": {"vacuum_step_hafnia_less_silica_eV": -0.824, "slab_gap_eV": 4.144, "highest_filled_state_shares": {"Si": 0.0, "O": 0.91, "Hf": 0.02, "Yb": 0.06, "Be": 0.01}, "lowest_empty_state_shares": {"Si": 0.0, "O": 0.14, "Hf": 0.84, "Yb": 0.02, "Be": 0.0}, "threshold_shift_V": -0.417, "largest_force_left_eV_per_angstrom": 0.134, "dopants": {"Be": {"effective_coordination_number": 2.93, "oxygen_bond_angstrom": 1.55, "share_of_its_oxygens_on_Si": 0.33, "share_of_its_oxygens_on_Hf": 0.67}, "Yb": {"effective_coordination_number": 4.81, "oxygen_bond_angstrom": 2.191, "share_of_its_oxygens_on_Si": 0.58, "share_of_its_oxygens_on_Hf": 0.46}}, "Si_O_Si_bridges": 40, "oxygens_on_one_Si": 16, "O_O_bonds": 0}, "structure_from_the_learned_potentials": {"cell_angstrom": [10.5, 10.5, 29.0], "elements": "Si Si O O O O Si Si O Si Si Si O O Si O O O O O Si Si Si O Si Si O O Si Si O Si O O O O O Si Si O O O O O O O O O O O Si O Si O O O Si O O O Si O O O O O O O O Si Si O O O O O Hf Hf Hf O O O Hf O O O O O Hf O Hf O Hf O O O O Hf O O Hf O Hf Hf Hf O O Hf Hf O Hf O O O O O Hf O O O O O Hf Hf Hf O Hf O Hf O O O O O O Hf O O O O O Hf O Hf O O Yb Be O O O O O O Yb Yb Yb O Yb O Be O Yb", "tags": "1110111010001000001010101001111100010000111001100100101001011110011001011121111112121222212121211222122211121122221211122121211222111122222211211111111111111111111", "positions_angstrom": [[2.293, 9.903, 12.83], [8.21, 0.945, 9.34], [2.017, 5.793, 9.751], [2.651, 1.291, 7.358], [2.596, 6.81, 15.528], [6.304, 8.163, 12.916], [1.912, 8.252, 15.166], [8.625, 1.405, 6.249], [8.152, 6.45, 12.327], [2.862, 2.906, 7.289], [1.826, 6.92, 8.642], [10.411, 3.842, 6.199], [2.472, 9.349, 16.243], [6.499, 3.457, 7.522], [7.624, 4.631, 7.566], [4.256, 3.054, 6.367], [7.015, 5.874, 6.742], [8.949, 10.359, 5.826], [5.694, 6.519, 11.033], [7.37, 8.236, 5.7], [0.249, 0.454, 11.107], [3.783, 0.12, 7.396], [2.666, 4.356, 10.073], [3.461, 9.398, 6.365], [6.99, 7.324, 11.671], [7.291, 8.768, 8.907], [8.755, 1.414, 7.892], [0.745, 4.11, 17.784], [6.712, 2.441, 14.615], [7.827, 3.856, 10.365], [0.374, 7.993, 17.858], [5.321, 5.074, 11.625], [2.096, 7.242, 5.495], [6.136, 8.044, 8.017], [7.091, 1.838, 5.763], [0.278, 4.088, 13.18], [9.135, 4.276, 7.112], [0.604, 6.722, 5.983], [6.324, 7.329, 6.553], [3.176, 3.6, 8.747], [2.553, 0.683, 13.822], [0.726, 9.903, 12.276], [7.65, 2.296, 9.994], [7.843, 4.937, 9.13], [9.776, 2.42, 5.617], [7.52, 8.163, 10.378], [1.706, 8.345, 9.459], [1.421, 3.504, 6.782], [3.222, 7.095, 7.818], [9.282, 4.0, 11.075], [3.409, 7.758, 6.34], [8.639, 8.682, 7.948], [10.112, 4.069, 16.561], [4.869, 7.239, 5.831], [3.152, 9.658, 11.44], [10.0, 7.893, 5.718], [8.78, 8.806, 6.299], [1.436, 0.398, 9.983], [7.026, 10.352, 9.154], [6.57, 4.099, 11.337], [0.145, 3.44, 11.725], [5.069, 5.263, 13.221], [1.472, 3.576, 10.812], [5.224, 0.85, 7.171], [3.758, 9.966, 8.857], [0.138, 1.827, 11.98], [3.95, 4.466, 11.028], [0.204, 5.249, 5.362], [0.657, 6.54, 7.6], [2.542, 9.684, 9.913], [5.748, 2.313, 6.65], [9.351, 0.282, 10.312], [4.963, 5.784, 15.977], [6.115, 2.418, 19.801], [7.821, 2.485, 23.632], [8.302, 0.748, 18.103], [6.705, 6.151, 17.191], [4.846, 4.155, 19.507], [4.735, 7.884, 19.528], [2.923, 7.451, 18.677], [3.192, 0.626, 17.867], [2.571, 5.99, 23.626], [9.79, 7.629, 19.535], [10.262, 2.488, 23.575], [2.738, 2.884, 16.412], [7.823, 5.984, 23.627], [2.564, 9.489, 23.63], [10.216, 7.74, 21.619], [8.967, 7.737, 23.205], [0.37, 8.296, 14.868], [6.38, 9.485, 22.105], [3.518, 9.574, 19.751], [8.968, 0.734, 23.207], [1.042, 5.938, 19.915], [7.494, 4.231, 21.816], [5.741, 7.861, 17.769], [8.753, 9.377, 19.593], [3.714, 0.736, 23.205], [4.966, 0.735, 21.62], [7.496, 0.732, 21.819], [2.0, 2.314, 18.238], [4.967, 7.734, 21.618], [3.714, 7.738, 23.202], [3.717, 4.237, 23.207], [9.807, 0.69, 19.524], [5.694, 0.32, 17.673], [2.978, 4.294, 14.375], [1.131, 5.99, 22.099], [7.321, 9.432, 18.037], [5.586, 6.037, 19.932], [6.381, 5.984, 22.104], [7.495, 7.736, 21.817], [4.966, 4.235, 21.622], [10.218, 0.736, 21.619], [0.776, 9.45, 20.014], [10.263, 5.989, 23.572], [3.176, 5.006, 16.261], [7.629, 3.62, 14.046], [3.6, 2.487, 19.492], [2.244, 7.74, 21.811], [2.246, 0.739, 21.814], [6.082, 9.491, 19.917], [6.38, 2.482, 22.105], [7.426, 2.571, 18.087], [1.128, 9.489, 22.1], [0.902, 2.567, 19.983], [4.698, 0.684, 19.402], [10.259, 9.489, 23.575], [1.131, 2.488, 22.102], [2.569, 2.489, 23.631], [8.875, 2.591, 19.654], [8.212, 7.387, 18.033], [8.937, 5.847, 19.875], [8.777, 4.107, 17.542], [5.005, 9.485, 23.573], [8.968, 4.233, 23.203], [5.011, 2.485, 23.579], [5.013, 5.989, 23.578], [7.816, 9.485, 23.638], [2.245, 4.238, 21.816], [6.144, 4.316, 17.99], [10.016, 4.267, 19.545], [10.217, 4.234, 21.617], [1.962, 9.366, 18.349], [7.649, 6.42, 15.486], [8.085, 9.237, 16.157], [1.578, 2.663, 14.392], [4.456, 4.019, 13.989], [6.947, 2.305, 16.218], [0.717, 0.698, 18.094], [3.237, 4.927, 18.406], [10.445, 2.779, 15.689], [5.088, 2.727, 14.467], [10.138, 5.433, 15.697], [4.14, 0.41, 15.923], [7.076, 9.569, 14.363], [9.486, 7.55, 16.23], [2.724, 8.55, 13.711], [4.71, 7.292, 14.294], [6.964, 1.008, 13.918], [2.293, 6.09, 19.018], [5.169, 9.228, 15.134], [8.838, 5.186, 13.845]]}, "structure_after_r2SCAN": {"cell_angstrom": [10.5, 10.5, 29.0], "elements": "Si Si O O O O Si Si O Si Si Si O O Si O O O O O Si Si Si O Si Si O O Si Si O Si O O O O O Si Si O O O O O O O O O O O Si O Si O O O Si O O O Si O O O O O O O O Si Si O O O O O Hf Hf Hf O O O Hf O O O O O Hf O Hf O Hf O O O O Hf O O Hf O Hf Hf Hf O O Hf Hf O Hf O O O O O Hf O O O O O Hf Hf Hf O Hf O Hf O O O O O O Hf O O O O O Hf O Hf O O Yb Be O O O O O O Yb Yb Yb O Yb O Be O Yb", "tags": "1110111010001000001010101001111100010000111001100100101001011110011001011121111112121222212121211222122211121122221211122121211222111122222211211111111111111111111", "positions_angstrom": [[2.229, 9.705, 12.768], [8.186, 0.96, 9.335], [2.012, 5.813, 9.758], [2.651, 1.291, 7.358], [2.446, 6.516, 15.361], [6.188, 8.027, 12.885], [1.683, 7.904, 14.96], [8.625, 1.405, 6.249], [7.973, 6.29, 12.158], [2.862, 2.906, 7.289], [1.826, 6.92, 8.642], [10.411, 3.842, 6.199], [2.161, 9.023, 16.059], [6.499, 3.457, 7.522], [7.624, 4.631, 7.566], [4.256, 3.054, 6.367], [7.015, 5.874, 6.742], [8.949, 10.359, 5.826], [5.517, 6.471, 10.922], [7.37, 8.236, 5.7], [0.252, 0.424, 11.075], [3.783, 0.12, 7.396], [2.537, 4.323, 10.034], [3.461, 9.398, 6.365], [6.828, 7.24, 11.595], [7.291, 8.768, 8.907], [8.755, 1.414, 7.892], [0.327, 3.683, 17.603], [6.577, 2.227, 14.234], [7.695, 3.846, 10.356], [0.061, 7.68, 17.628], [5.137, 5.04, 11.563], [2.096, 7.242, 5.495], [6.136, 8.044, 8.017], [7.091, 1.838, 5.763], [0.278, 4.081, 13.069], [9.135, 4.276, 7.112], [0.604, 6.722, 5.983], [6.324, 7.329, 6.553], [3.176, 3.6, 8.747], [2.479, 0.459, 13.791], [0.672, 9.802, 12.188], [7.573, 2.3, 9.936], [7.843, 4.937, 9.13], [9.776, 2.42, 5.617], [7.426, 8.142, 10.375], [1.668, 8.362, 9.404], [1.421, 3.504, 6.782], [3.222, 7.095, 7.818], [9.088, 3.907, 11.206], [3.409, 7.758, 6.34], [8.639, 8.682, 7.948], [9.744, 3.735, 16.328], [4.869, 7.239, 5.831], [3.13, 9.568, 11.405], [10.0, 7.893, 5.718], [8.78, 8.806, 6.299], [1.447, 0.401, 9.965], [7.026, 10.352, 9.154], [6.356, 4.048, 11.21], [0.056, 3.404, 11.649], [4.927, 5.23, 13.162], [1.207, 3.568, 10.533], [5.224, 0.85, 7.171], [3.758, 9.966, 8.857], [0.213, 1.793, 11.987], [3.735, 4.374, 11.096], [0.204, 5.249, 5.362], [0.657, 6.54, 7.6], [2.532, 9.668, 9.885], [5.748, 2.313, 6.65], [9.342, 0.331, 10.304], [4.75, 5.449, 15.898], [5.745, 2.054, 19.615], [7.431, 2.116, 23.381], [8.063, 0.371, 17.816], [6.493, 5.741, 17.071], [4.51, 3.775, 19.27], [4.418, 7.518, 19.265], [2.599, 7.068, 18.451], [2.873, 0.292, 17.698], [2.181, 5.62, 23.375], [9.46, 7.268, 19.287], [9.872, 2.118, 23.324], [2.479, 2.53, 16.218], [7.433, 5.614, 23.376], [2.174, 9.119, 23.379], [9.826, 7.371, 21.368], [8.577, 7.367, 22.954], [0.144, 7.858, 14.614], [5.99, 9.115, 21.854], [3.209, 9.189, 19.497], [8.578, 0.364, 22.956], [0.659, 5.599, 19.672], [7.104, 3.862, 21.565], [5.466, 7.515, 17.527], [8.434, 9.04, 19.372], [3.324, 0.367, 22.954], [4.577, 0.366, 21.37], [7.106, 0.363, 21.568], [1.661, 1.979, 18.033], [4.577, 7.365, 21.367], [3.325, 7.368, 22.951], [3.327, 3.868, 22.956], [9.491, 0.356, 19.269], [5.478, 0.207, 17.562], [2.842, 4.03, 14.226], [0.741, 5.62, 21.848], [7.025, 9.104, 17.847], [5.277, 5.66, 19.645], [5.991, 5.614, 21.853], [7.105, 7.367, 21.566], [4.577, 3.866, 21.371], [9.828, 0.367, 21.368], [0.442, 9.099, 19.778], [9.874, 5.619, 23.321], [2.968, 4.716, 16.086], [7.548, 3.466, 13.932], [3.236, 2.143, 19.298], [1.855, 7.371, 21.56], [1.856, 0.37, 21.563], [5.739, 9.123, 19.675], [5.99, 2.113, 21.854], [6.996, 2.074, 17.76], [0.738, 9.12, 21.849], [0.501, 2.162, 19.751], [4.346, 0.357, 19.223], [9.869, 9.12, 23.324], [0.741, 2.119, 21.851], [2.18, 2.119, 23.38], [8.454, 2.217, 19.357], [7.925, 7.106, 17.817], [8.551, 5.475, 19.546], [8.341, 3.687, 17.209], [4.616, 9.115, 23.322], [8.578, 3.864, 22.952], [4.622, 2.115, 23.328], [4.623, 5.619, 23.327], [7.426, 9.116, 23.387], [1.856, 3.869, 21.565], [5.768, 3.846, 17.725], [9.589, 3.863, 19.309], [9.827, 3.865, 21.366], [1.648, 9.015, 18.137], [7.312, 6.152, 15.35], [7.784, 8.971, 15.955], [1.389, 2.445, 14.199], [4.318, 3.89, 13.792], [6.669, 1.794, 15.819], [0.415, 0.352, 17.859], [2.866, 4.543, 18.205], [10.189, 2.526, 15.381], [4.99, 2.586, 14.037], [9.824, 5.175, 15.591], [3.768, 0.228, 15.756], [6.847, 9.6, 14.194], [9.168, 7.313, 16.001], [2.552, 8.298, 13.573], [4.697, 7.115, 14.389], [6.955, 0.932, 13.345], [1.923, 5.728, 18.792], [4.945, 9.196, 14.967], [8.73, 5.016, 13.632]]}, "run_times": ["melt and quench of 2 cells with the learned potential PET-MAD, 64 runs (163 atoms): 3,358 to 9,322 s each on 4 vCPUs (AMD EPYC).", "r²SCAN relaxation in VASP, 128 runs (163 atoms): 1,114 to 22,033 s each on 16 vCPUs (AMD EPYC, Intel Xeon).", "HSE06 single point in VASP, 4 runs (163 atoms): 1,211 to 2,397 s each on 16 vCPUs (AMD EPYC, Intel Xeon)."]}